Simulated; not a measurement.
{"formula": "Ni4Rh3", "space_group": "I4/mmm", "property": "electric field gradients and quadrupole couplings", "method": {"name": "r²SCAN", "program": "our DFT code", "known_error": "In our tests on 74 crystals, none a known magnet or with a U, 83 quadrupole couplings lay typically 10% from the measured ones, but small ones can be far off, and in four salts with nearly degenerate d orbitals Fe's Mössbauer splittings were mostly 1.6 to 3 times too large."}, "notes": ["The gradients are for atoms at rest. Vzz is the tensor's principal value of largest size. A coupling is the size of eQVzz/h, for the isotope's tabulated quadrupole moment Q (Stone, IAEA, INDC(NDS)-0833, 2021). A site's number counts its element's sites in the structure's order.", "The gradients are those of the magnetic state, whose order, uneven filling of the orbitals or slight distortion can give a site a gradient or an asymmetry that the structure's symmetry forbids. Where it makes a site's atoms differ, the largest is given. An NQR line leaves out the hyperfine field of that order, which would split it.", "The remaining notes are on the crystal's structure and ground state.", "r²SCAN can give a metal moments that are too large, or that the real one lacks, and can choose the wrong order."], "caution": "Some of these results are doubtful; see the notes after them.", "values": {"sites": {"Ni1": {"Vzz_1e21_V_per_m2": -2.12, "asymmetry": 0.0, "Vzz_axis": "along c", "isotope": "61Ni", "quadrupole_coupling_size_MHz": 8.3, "highest_NQR_line_MHz": 4.15}, "Ni2": {"Vzz_1e21_V_per_m2": -2.24, "asymmetry": 0.0, "Vzz_axis": "along c", "isotope": "61Ni", "quadrupole_coupling_size_MHz": 8.78, "highest_NQR_line_MHz": 4.39}, "Rh1": {"Vzz_1e21_V_per_m2": null}, "Rh2": {"Vzz_1e21_V_per_m2": -1.14, "asymmetry": 0.0}}}, "structure": {"cell": {"a": 2.612, "c": 24.959}, "sites": [["Ni", "4e", 0, 0, 0.138], ["Ni", "4e", 0, 0, 0.428], ["Rh", "2a", 0, 0, 0], ["Rh", "4e", 0, 0, 0.29]], "relaxed_in": "r²SCAN", "starting_structure": "a calculated one from the Alexandria database"}, "ground_state": {"method": "r²SCAN", "program": "our DFT code", "energy_above_hull_meV_per_atom": 39, "magnetic_order": "ferromagnetic"}, "notes_on_the_results": {"notes": ["In 10²¹ V/m², Vzz comes out as −0.1 (asymmetry 0.00) at Rh1. That isn't given as a value, since it changes much with the k-points.", "By Löwdin's projections, Ni1's d orbitals hold 8.74 electrons, and dxy + dx²−y² − (dxz + dyz)/2 − dz² is −0.06, with z along the axis of Vzz; Ni2's d orbitals hold 8.74 electrons, and dxy + dx²−y² − (dxz + dyz)/2 − dz² is −0.06, with z along the axis of Vzz. These counts move charge from anions to cations, so they compare only between sites with like neighbours, and to about 0.03 electron. A positive imbalance makes Vzz more positive, but uneven p orbitals, which aren't counted, often outweigh it.", "The gradient at Ni1 and Ni2 is less sure than the known error says. In our repeats of gradients over 0.3 × 10²¹ V/m² that passed our other checks, our DFT code's and VASP's sizes differed by over a quarter at 17 of 48 sites of Ni and 12 of 44 of Ir, against 4% of all others.", "At Rh2, a coarser mesh of k-points may change the gradient by up to a quarter, or by 0.04 × 10²¹ V/m² where it is small.", "The remaining notes are on the crystal's structure and ground state.", "Another structure of this formula, one from Alexandria in space group C2/m, lies 21 meV per atom below the crystal.", "The ground state leaves out spin–orbit coupling, which is strong on Rh, and can change or remove the moments, and with them the order and any gap."]}, "run_times": {"this_property": ["Our DFT code, r²SCAN single point with electric field gradients, 2 runs (7 atoms, spin-polarised): 24 s (2,187 k-points) and 65 s (4,608 k-points) on 16 vCPUs.", "Our DFT code, r²SCAN single point (7 atoms, 1,024 k-points, spin-polarised): 86 s on 4 vCPUs (Intel Xeon).", "Together these used 29 vCPU-minutes."]}}